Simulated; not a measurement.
{"formula": "Np3O8", "space_group": "Cmmm", "property": "magnetic ground state among collinear orders", "method": {"name": "r²SCAN", "program": "dft", "known_error": "On compounds of Ce, Yb and the actinides in our tests, it told rightly whether a magnet has a net moment or is an antiferromagnet in 29 of 41, and gave moments to 30 of 43 that have no magnetic order."}, "notes": ["The moments are spins alone, and a site's is that within a sphere whose radius is about 0.4 of its atom's shortest bond.", "A label such as Np1 counts that element's sites, in the structure's order.", "A partly filled 5f shell has several states in r²SCAN, and a calculation can end in one that is up to 0.1 eV per atom above the lowest, with another gap and another ranking of the magnetic orders.", "The moments on neptunium are the spins alone, without the orbital moment, which opposes the spin and is usually as large or larger. The real moments on neptunium, and their order, may be quite different, or they may vanish.", "r²SCAN puts the filled 5f levels of neptunium too high and the empty ones too low, so the real gap may be much wider than r²SCAN's, as it was by 1.5 to 2 eV in our tests of three dioxides."], "caution": "Some of these results are doubtful; see the notes after them.", "values": {"magnetic_order": "antiferromagnetic", "kind_of_order_is_decided_in_this_method": true, "net_moment_μB_per_formula_unit": 0.0, "site_moments_μB": {"Np1": [1.1, -1.1], "Np2": [1.77, -1.77], "O1": [0.07, -0.07], "O4": [0.06, -0.06]}, "list_of_orders": [{"order": "the ground state's order (spins opposed in none of the Np1–Np2 pairs at 3.57 Å, none of the Np2–Np2 pairs at 3.87 Å, all of the Np1–Np1 pairs at 4.11 Å, all of the Np2–Np2 pairs at 4.11 Å, none of the Np1–Np2 pairs at 4.13 Å and none of the Np2–Np2 pairs at 4.14 Å)", "energy_meV_per_magnetic_atom": -13.5}, {"order": "spins opposed in none of the Np1–Np2 pairs at 3.57 Å, all of the Np2–Np2 pairs at 3.87 Å, all of the Np1–Np1 pairs at 4.11 Å, all of the Np2–Np2 pairs at 4.11 Å, all of the Np1–Np2 pairs at 4.13 Å and none of the Np2–Np2 pairs at 4.14 Å", "energy_meV_per_magnetic_atom": -11.8}, {"order": "spins opposed in none of the Np1–Np2 pairs at 3.57 Å, half of the Np2–Np2 pairs at 3.87 Å, all of the Np1–Np1 pairs at 4.11 Å, all of the Np2–Np2 pairs at 4.11 Å, half of the Np1–Np2 pairs at 4.13 Å and all of the Np2–Np2 pairs at 4.14 Å", "energy_meV_per_magnetic_atom": -11.1}, {"order": "parallel spins", "energy_meV_per_magnetic_atom": 0}]}, "structure": {"cell": {"a": 7.14, "b": 11.271, "c": 4.108}, "sites": [["Np", "2a", 0, 0, 0], ["Np", "4i", 0, 0.3166, 0], ["O", "2b", 0.5, 0, 0], ["O", "2d", 0, 0, 0.5], ["O", "4j", 0, 0.3146, 0.5], ["O", "8p", 0.1801, 0.1434, 0]], "relaxed_in": "r²SCAN", "starting_structure": "a calculated one, made by putting other elements into a structure from the Materials Project or the Crystallography Open Database and relaxing it with the learned potential PET-OMat"}, "ground_state": {"method": "r²SCAN", "program": "dft", "energy_above_hull_meV_per_atom": null}, "notes_on_the_results": {"notes": ["By their coarse meshes of k-points, the list's energies can be several meV off.", "Spins are parallel out to 3.87 Å, and opposed in all of the Np1–Np1 pairs at 4.11 Å and in all of the Np2–Np2 pairs at 4.11 Å. The spins form alternating (001) layers, 4.1 Å apart. The pairs that O bridges at over 140° are Np–O–Np at 4.11 Å (179 to 180°), all opposed; and Np–O–Np at 4.14 Å (180°), all parallel.", "This is the lowest state found from 14 collinear starts. The list's distances and energies, per Np, are from rougher runs with fewer k-points, on the structure relaxed from parallel spins. With the two compared states relaxed and with the full k-points, this state lies 13.6 meV per Np below parallel spins. The list leaves out further states, from −8.6 up.", "An order of the f orbitals shifts atoms by up to 0.03 Å, which is averaged out in the structure that is given.", "The f electrons can settle in several states here, and a plain start needn't reach the lowest. So after a first relaxation and search of the magnetic orders, the DFT code searched for it, on coarse settings and with no symmetry imposed. The r²SCAN structure and order were then found again, starting from that search's orbitals, which may have less symmetry than the structure that is given. A lower state may still exist, as in a larger cell. The starts and orders that this record tells of are the second search's. Each search of the orbitals was also tried with a negligible U, of 10⁻⁶ eV, which can change where it ends. The crystal isn't compared with competing phases, since their orbitals weren't searched in that way. The ground state wasn't run with spin–orbit coupling, since such a run can't be started from chosen orbitals here."]}}